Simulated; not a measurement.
{"formula": "RbNpTiO5", "space_group": "C2/c", "property": "refractive index and optical absorption", "method": {"name": "r²SCAN by independent particles, moved to HSE06's gap, without excitons, local fields, phonons or spin–orbit coupling", "program": "dft", "known_error": "We have no test on magnets, and in our tests on 54 other crystals with direct gaps over 1.2 eV, it missed the refractive index measured below the gap by 3% on average."}, "notes": ["Spin–orbit coupling, which is left out, splits a partly filled f shell, and may change the gap and this spectrum markedly.", "The onsets share the error of HSE06's gap. We have no test on such magnets, and in our tests on four magnetic dioxides of actinides HSE06 missed the measured gap by 0.3 eV on average.", "The remaining notes are on the crystal's structure and ground state.", "A partly filled 5f shell has several states in r²SCAN, and a calculation can end in one that is up to 0.1 eV per atom above the lowest, with another gap and another ranking of the magnetic orders.", "The ground state's moments on neptunium are the spins alone, without the orbital moments that spin–orbit coupling brings. The real moments on neptunium, and their order, may be quite different, or they may vanish.", "r²SCAN puts the filled 5f levels of neptunium too high and the empty ones too low, so the real gap may be much wider than r²SCAN's, as it was by 1.5 to 2 eV in our tests of three dioxides.", "With spin–orbit coupling a gap in r²SCAN is usually too narrow, so it needn't be nearer the real one than the gap without.", "r²SCAN can choose the wrong magnetic order, or give one to a crystal that really has none."], "caution": "Some of these results are doubtful; see the notes after them.", "structure": {"cell": {"a": 7.58, "b": 9.911, "c": 7.984, "beta": 115.6}, "sites": [["Rb", "4e", 0, 0.3359, 0.25], ["Np", "4a", 0, 0, 0], ["Ti", "4e", 0, 0.6935, 0.25], ["O", "4e", 0, 0.0586, 0.25], ["O", "8f", 0.0843, 0.1967, 0.6091], ["O", "8f", 0.1952, 0.4163, 0.8946]], "relaxed_in": "r²SCAN", "starting_structure": "a calculated one from the Alexandria database"}, "values": {"refractive_index_at_long_wavelengths": 1.96, "electronic_permittivity": 3.83, "refractive_index_at_589_nm": 2.02, "refractive_index_at_589_nm_by_polarisation": {"at 15° from a": 1.93, "along b": 2.02, "at 11° from c": 2.11}, "birefringence_at_long_wavelengths": 0.137, "birefringence_at_589_nm": 0.182, "abbe_number": null, "onset_of_direct_absorption_at_1_per_μm_eV": 2.98, "onset_above_band_gap_eV": 0.25, "onset_of_direct_absorption_at_10_per_μm_eV": 3.11, "direct_absorption_at_589_nm_per_μm": 0, "efficiency_of_an_ideal_solar_cell_0.5_μm_thick_by_direct_absorption_percent": 4.7}, "ground_state": {"method": "r²SCAN", "program": "dft", "energy_above_hull_meV_per_atom": 77, "magnetic_order": "ferromagnetic", "kind_of_order_is_decided_in_this_method": false}, "notes_on_the_results": {"notes": ["Every transition is moved up by 1.89 eV, which makes the least direct gap 2.73 eV, as in HSE06. That is also its band gap.", "The transition across r²SCAN's least direct gap, at Γ, is forbidden or nearly so: its Kane energy 2|p|²/m is under 0.01 eV. No transition at that point up to 3.0 eV higher has a mean Kane energy of 1 eV.", "The polarisations' onsets lie close together: their spread, from where one reaches 1 per μm to where all do, is 0.05 eV.", "Up to 10 eV, the mean ε₂, smoothed by 0.1 eV, has peaks of 1.1 at 3.2 eV and 5.4 at 8.3 eV.", "The mean index rises by 0.0659 from 656 to 486 nm, for an Abbe number of 15.5, which doesn't count, since the crystal absorbs at or near those wavelengths.", "Sunlight (AM1.5G) offers 3.7 mA/cm² above the band gap of 2.73 eV, of which a film 500 nm thick on a mirror, with no reflection at its front, absorbs 2.1. With only the radiative loss of a perfect absorber with that gap, a film's efficiency would be 4.7%. That is as uncertain as the absorption near the edge.", "The shift exceeds the gap that it corrects, so the strength of the absorption near the edge is uncertain. Where that absorption is strong, the index is uncertain too, even at long wavelengths. In a magnet one shift for all transitions is crude, and those within an ion's own shell, which colour many such crystals, are missing. With Np, spin–orbit coupling could lower the edge by anything from almost nothing to about 1.2 eV, and no value from this spectrum is corrected for that. If p, d or f levels of Np form a band edge, spin–orbit coupling mixes them, which can brighten a weak or forbidden transition, though not one that parity forbids. r²SCAN misplaces the f levels of Np, so the transitions from or to them are unreliable.", "The remaining notes are on the crystal's structure and ground state.", "The magnetic order is undecided, since the lowest states are too close to rank with confidence.", "The gap depends on the order: in r²SCAN and on the same k-points, another state, with opposed spins and no net moment, has a gap that is 0.11 eV wider."]}, "run_times": {"this_property": ["HSE06 single point with band energies, 2 runs (16 atoms, 30 k-points, bands at 5 k-points, spin-polarised): 5.6 to 7.7 min each on 16 vCPUs (Intel Xeon).", "PBEsol+U single point, 2 runs (16 atoms, 12 k-points, spin-polarised): 15 to 43 s each on 4 vCPUs (Intel Xeon).", "PBEsol+U search for the lowest filling of the orbitals (16 atoms, 12 k-points, spin-polarised, light settings): 72 s on 4 vCPUs (Intel Xeon).", "r²SCAN single point with independent-particle optics, 2 runs (16 atoms, 192 k-points, spin-polarised): 1.8 min (1 k-point for the optics, 56 empty bands) and 10 min (89 empty bands, k·p interpolation between the k-points) on 16 vCPUs (Intel Xeon).", "Together these used 6.9 vCPU-hours."]}}